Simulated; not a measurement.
{"formula": "Ag3VO4", "space_group": "Pmn2_1", "property": "band gap", "method": {"name": "HSE06, without phonons or spin–orbit coupling, but for the values that name the coupling", "program": "dft", "known_error": "In our tests on 25 oxides of early transition metals to which it gave 2 to 4 eV, HSE06 missed the measured gap, mostly an edge of absorption, by 0.4 eV on average, and was usually too wide."}, "notes": ["HSE06's band edges were sought on its k-mesh, at points where the ground state's bands lie at or near their edges, and where its own levels pointed to a narrower gap. So a place that symmetry doesn't fix is usually taken from those bands, and is only rough.", "Coordinates of k are in the reciprocal axes of the conventional cell."], "caution": "The crystal's structure or ground state is in some doubt; see the notes after the results.", "structure": {"cell": {"a": 6.806, "b": 5.548, "c": 6.217}, "sites": [["Ag", "2a", 0, 0.3188, 0], ["Ag", "4b", 0.2084, 0.7983, -0.0068], ["V", "2a", 0, 0.6734, 0.4461], ["O", "2a", 0, 0.3769, 0.3603], ["O", "2a", 0, 0.678, 0.7192], ["O", "4b", 0.2101, 0.8174, 0.3522]], "relaxed_in": "r²SCAN", "starting_structure": "a calculated one from the Open Quantum Materials Database"}, "values": {"band_gap_eV": 2.1, "gap_type": "indirect", "valence_top_at": "near k = (0.42, 0.5, 0)", "conduction_bottom_at": "Γ", "least_direct_gap_eV": 2.14, "least_direct_gap_at": "Γ", "band_gap_with_spin_orbit_eV": 2.08}, "ground_state": {"method": "r²SCAN", "program": "dft", "energy_above_hull_meV_per_atom": 21, "band_gap_eV": 1.08, "magnetic_order": "none"}, "notes_on_the_results": {"notes": ["The gap with spin–orbit coupling is HSE06's, less the 0.02 eV that the coupling takes from the gap in r²SCAN on this structure.", "The remaining notes are on the crystal's structure and ground state.", "The crystal's relaxation moved far from the starting structure.", "The crystal lies 21 meV per atom above another structure of this formula, a measured one (COD 4001677) in space group C2/c."]}, "run_times": {"this_property": ["HSE06 single point with band energies (16 atoms, 64 k-points, bands at 1 k-point): 26 s on 16 vCPUs (AMD EPYC).", "r²SCAN+SOC single point with band energies (16 atoms, 48 k-points, with a search for the band edges over many further k-points): 49 s on 16 vCPUs (AMD EPYC).", "Together these used 20 vCPU-minutes.", "Of these, the runs added for a study of the band edges with spin–orbit coupling (methods run: r²SCAN+SOC) used 13 vCPU-minutes.", "A calculation may also rest on runs that weren't added for it."]}}